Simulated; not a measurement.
{"formula": "CaGaN", "space_group": "P4/nmm", "property": "surface energy and work function", "of": {"face": "(1 0 0)", "termination": "CaGaN, with CaGaN at 1.78 Å beneath it as cut"}, "method": {"name": "r²SCAN on a slab", "program": "dft", "known_error": "In our r²SCAN tests, work functions were 0.2 eV too low on average and up to 0.7 (37 faces of 16 crystals), and five elements' mean surface energies within 21% of measurement; compounds' are untested."}, "notes": ["The surface stress is rough: in our test on one face of a metal, it went from 0.8 to 1.9 N/m with the mesh and the thickness.", "The cut breaks 15.0 Ca–Ga (3.23 Å) and 15.0 Ca–N (2.52 Å) bonds per nm², for the two new faces together.", "The slab is bare and stoichiometric. A learned potential (PET-OMat) chose its cut and starting positions, from which r²SCAN relaxed it. A reconstruction may have been missed, and no other thickness was tried."], "values": {"surface_energy_J_per_m2": 1.21, "work_function_eV": 3.3, "tensile_surface_stress_averaged_over_directions_N_per_m": 0.1, "outer_atoms_move_out_from_slab_middle_A": {"Ca": -0.08, "Ga": 0.11, "N": -0.23}}, "structure": {"origin_choice": 2, "cell": {"a": 3.562, "c": 7.503}, "sites": [["Ca", "2c", 0.25, 0.25, 0.1488], ["Ga", "2c", 0.25, 0.25, 0.5822], ["N", "2c", 0.25, 0.25, 0.8276]], "relaxed_in": "r²SCAN", "starting_structure": "a measured one from the Crystallography Open Database", "slab": {"atoms": 24, "thickness_A": 14.2, "surface_cell": {"a": 3.56, "b": 7.5, "gamma": 90.0}}}, "ground_state": {"method": "r²SCAN", "program": "dft", "energy_above_hull_meV_per_atom": 0, "magnetic_order": "none"}, "notes_on_the_results": {"notes": ["Another cut of this face gives 1.0 J/m²."]}, "run_times": {"this_property": ["The learned potential PET-OMat, first guess at the structure, which DFT may not use (6 atoms): 13 s on 4 vCPUs (AMD EPYC).", "The learned potential PET-OMat, screening and relaxations of candidate slabs, 3 runs (at most 112 atoms): from 22 s (1 face) to 2.7 min (14 faces) on 16 vCPUs, summing to 3.7 min.", "r²SCAN relaxation in a fixed cell, 4 runs (cell with vacuum): from 7 s (12 atoms, 121 k-points, 4 steps) to 83 s (48 atoms, 30 k-points, 4 steps) on 16 vCPUs (AMD EPYC), summing to 2.3 min.", "r²SCAN single point, 4 runs: from 14 s (12 atoms, 1,216 k-points) to 1.7 min (48 atoms, 64 k-points, cell with vacuum) on 16 vCPUs (AMD EPYC), summing to 2.9 min.", "r²SCAN single point, 4 runs: from 20 s (12 atoms, 256 k-points, cell with vacuum) to 46 s (6 atoms, 2,288 k-points) on 4 vCPUs (AMD EPYC), summing to 2.1 min.", "Together these used 2.5 vCPU-hours.", "These runs were for 4 cuts of its faces together."]}}